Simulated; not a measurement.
{"series": "surface segregation, as the dopant changes (crystal: Si; face: (111)-2×2 with adatoms; cover: none)", "what_changes": "the dopant", "about": "These values are gathered from the members' own records, and the series may have further members that aren't given here. A pair of members is compared in the methods that have both. The methods disagree on it if two put it in opposite orders, each by more than any stated margin, and it's otherwise too close to tell if one is within that margin. Signs are counted likewise. A percentage is null where the mean size is within the margin. Agreement between methods doesn't show that they're right.", "quantities": [{"quantity": "the segregation energy from a deep layer to the lowest site in the outermost layer of the atoms that it replaces, with any cover left in place, in eV", "methods_and_checks": ["Plane-wave PAW DFT on slabs in the DFT code, with no zero-point terms. The structures were relaxed with r²SCAN+rVV10, and any other method is a single point on those. This sort of step missed our check against measurements. Against 6 measured segregation enthalpies on Si(001) and Ge(001), r²SCAN+rVV10 was off by 0.29 eV on average (53% of their mean size), and too low in 4. On the same structures the error was 0.30 eV (53%) in HSE06-D3(BJ), 0.26 eV (47%) in rev-vdW-DF2, 0.28 eV (51%) in RPBE. Of 9 differences over 0.3 eV between those cases, r²SCAN+rVV10 had the right sign in 8, and was off by 0.39 eV (72%) on average. The references are all one laboratory's, from growth that may not have reached equilibrium, and no compound was checked. RPBE has no dispersion term, so can put a state that dispersion binds, as it does a large adsorbed molecule, far too high. The methods' agreement is therefore also counted without it. "], "members": [{"member": "Al", "note": "Its own record lists a doubt. Its deep reference's carrier is trapped far from the dopant, so the value depends on that depth.", "r²SCAN+rVV10": -1.24, "HSE06-D3(BJ)": -1.33, "rev-vdW-DF2": -1.13, "RPBE": -1.12}, {"member": "As", "note": "Its own record lists a doubt. Its deep reference's carrier lies at the surface, so the value depends on that depth.", "r²SCAN+rVV10": -0.74, "HSE06-D3(BJ)": -0.68, "rev-vdW-DF2": -0.8, "RPBE": -0.81}, {"member": "Bi", "note": "Its own record lists a doubt. Its deep reference's carrier lies at the surface, so the value depends on that depth.", "r²SCAN+rVV10": -2.24, "HSE06-D3(BJ)": -2.04, "rev-vdW-DF2": -2.27, "RPBE": -2.32}, {"member": "C", "r²SCAN+rVV10": 1.46, "HSE06-D3(BJ)": 1.46, "rev-vdW-DF2": 1.46, "RPBE": 1.35}, {"member": "Ga", "note": "Its own record lists a doubt. Its deep reference's carrier is trapped far from the dopant, so the value depends on that depth.", "r²SCAN+rVV10": -1.04, "HSE06-D3(BJ)": -1.19, "rev-vdW-DF2": -1.08, "RPBE": -1.13}, {"member": "Ge", "r²SCAN+rVV10": -0.31, "HSE06-D3(BJ)": -0.34, "rev-vdW-DF2": -0.41, "RPBE": -0.42}, {"member": "In", "note": "Its own record lists a doubt. Its deep reference's carrier is trapped far from the dopant, so the value depends on that depth.", "r²SCAN+rVV10": -1.92, "HSE06-D3(BJ)": -1.98, "rev-vdW-DF2": -1.96, "RPBE": -2.06}, {"member": "N", "note": "Its own record lists a doubt.", "r²SCAN+rVV10": -0.52, "HSE06-D3(BJ)": -0.64, "rev-vdW-DF2": -0.36, "RPBE": -0.35}, {"member": "P", "note": "Its own record lists a doubt. Its deep reference's carrier lies at the surface, so the value depends on that depth.", "r²SCAN+rVV10": -0.21, "HSE06-D3(BJ)": -0.17, "rev-vdW-DF2": -0.22, "RPBE": -0.25}, {"member": "Pb", "r²SCAN+rVV10": -1.89, "HSE06-D3(BJ)": -1.79, "rev-vdW-DF2": -1.99, "RPBE": -2.07}, {"member": "S", "note": "Its own record lists a doubt.", "r²SCAN+rVV10": -1.76, "HSE06-D3(BJ)": -1.89, "rev-vdW-DF2": -1.7, "RPBE": -1.75}, {"member": "Sb", "note": "Its own record lists a doubt. Its deep reference's carrier lies at the surface, so the value depends on that depth.", "r²SCAN+rVV10": -1.55, "HSE06-D3(BJ)": -1.38, "rev-vdW-DF2": -1.6, "RPBE": -1.62}, {"member": "Sn", "r²SCAN+rVV10": -1.15, "HSE06-D3(BJ)": -1.08, "rev-vdW-DF2": -1.26, "RPBE": -1.29}, {"member": "Te", "note": "Its own record lists a doubt.", "r²SCAN+rVV10": -2.99, "HSE06-D3(BJ)": -2.94, "rev-vdW-DF2": -2.85, "RPBE": -2.93}], "agreement": {"margin": 0.03, "all methods but RPBE": {"on_each_member's_sign": {"agree": 14, "disagree": 0}, "on_each_pair's_order": {"agree": 86, "disagree": 4, "too_close_to_tell": 1}}, "all methods": {"on_each_member's_sign": {"agree": 14, "disagree": 0}, "on_each_pair's_order": {"agree": 85, "disagree": 4, "too_close_to_tell": 2}}, "HSE06-D3(BJ) against r²SCAN+rVV10": {"on_each_member's_sign": {"agree": 14, "disagree": 0}, "on_each_pair's_order": {"agree": 88, "disagree": 2, "too_close_to_tell": 1}, "mean_difference": 0.00786, "mean_absolute_difference_as_percent_of_the_mean_size": 6.7, "mean_absolute_difference_in_changes_between_members_as_percent_of_their_mean_size": 10.7}, "rev-vdW-DF2 against r²SCAN+rVV10": {"on_each_member's_sign": {"agree": 14, "disagree": 0}, "on_each_pair's_order": {"agree": 88, "disagree": 2, "too_close_to_tell": 1}, "mean_difference": -0.005, "mean_absolute_difference_as_percent_of_the_mean_size": 5.3, "mean_absolute_difference_in_changes_between_members_as_percent_of_their_mean_size": 8.3}, "RPBE against r²SCAN+rVV10": {"on_each_member's_sign": {"agree": 14, "disagree": 0}, "on_each_pair's_order": {"agree": 87, "disagree": 2, "too_close_to_tell": 2}, "mean_difference": -0.0479, "mean_absolute_difference_as_percent_of_the_mean_size": 7.3, "mean_absolute_difference_in_changes_between_members_as_percent_of_their_mean_size": 9.4}}}, {"quantity": "the segregation energy from a deep layer to the lowest site in the second outermost layer of the atoms that it replaces, with any cover left in place, in eV", "methods_and_checks": ["Plane-wave PAW DFT on slabs in the DFT code, with no zero-point terms. The structures were relaxed with r²SCAN+rVV10, and any other method is a single point on those. This sort of step missed our check against measurements. Against 6 measured segregation enthalpies on Si(001) and Ge(001), r²SCAN+rVV10 was off by 0.29 eV on average (53% of their mean size), and too low in 4. On the same structures the error was 0.30 eV (53%) in HSE06-D3(BJ), 0.26 eV (47%) in rev-vdW-DF2, 0.28 eV (51%) in RPBE. Of 9 differences over 0.3 eV between those cases, r²SCAN+rVV10 had the right sign in 8, and was off by 0.39 eV (72%) on average. The references are all one laboratory's, from growth that may not have reached equilibrium, and no compound was checked. RPBE has no dispersion term, so can put a state that dispersion binds, as it does a large adsorbed molecule, far too high. The methods' agreement is therefore also counted without it. "], "members": [{"member": "Al", "note": "Its own record lists a doubt. Its deep reference's carrier is trapped far from the dopant, so the value depends on that depth.", "r²SCAN+rVV10": -0.84, "HSE06-D3(BJ)": -0.94, "rev-vdW-DF2": -0.7, "RPBE": -0.71}, {"member": "As", "note": "Its own record lists a doubt. Its deep reference's carrier lies at the surface, so the value depends on that depth.", "r²SCAN+rVV10": -1.44, "HSE06-D3(BJ)": -1.33, "rev-vdW-DF2": -1.34, "RPBE": -1.39}, {"member": "Bi", "note": "Its own record lists a doubt. Its deep reference's carrier lies at the surface, so the value depends on that depth.", "r²SCAN+rVV10": -2.0, "HSE06-D3(BJ)": -1.76, "rev-vdW-DF2": -1.94, "RPBE": -1.98}, {"member": "C", "r²SCAN+rVV10": -0.61, "HSE06-D3(BJ)": -0.5, "rev-vdW-DF2": -0.45, "RPBE": -0.56}, {"member": "Ga", "note": "Its own record lists a doubt. Its deep reference's carrier is trapped far from the dopant, so the value depends on that depth.", "r²SCAN+rVV10": -0.69, "HSE06-D3(BJ)": -0.83, "rev-vdW-DF2": -0.64, "RPBE": -0.67}, {"member": "Ge", "r²SCAN+rVV10": -0.31, "HSE06-D3(BJ)": -0.28, "rev-vdW-DF2": -0.35, "RPBE": -0.36}, {"member": "In", "note": "Its own record lists a doubt. Its deep reference's carrier is trapped far from the dopant, so the value depends on that depth.", "r²SCAN+rVV10": -1.27, "HSE06-D3(BJ)": -1.39, "rev-vdW-DF2": -1.16, "RPBE": -1.22}, {"member": "N", "note": "Its own record lists a doubt.", "r²SCAN+rVV10": -2.12, "HSE06-D3(BJ)": -2.05, "rev-vdW-DF2": -1.99, "RPBE": -2.17}, {"member": "P", "note": "Its own record lists a doubt. Its deep reference's carrier lies at the surface, so the value depends on that depth.", "r²SCAN+rVV10": -1.24, "HSE06-D3(BJ)": -1.15, "rev-vdW-DF2": -1.11, "RPBE": -1.18}, {"member": "Pb", "r²SCAN+rVV10": -1.31, "HSE06-D3(BJ)": -1.2, "rev-vdW-DF2": -1.36, "RPBE": -1.44}, {"member": "S", "note": "Its own record lists a doubt. The program warned of one of its states in HSE06-D3(BJ).", "r²SCAN+rVV10": -2.21, "HSE06-D3(BJ)": -2.15, "rev-vdW-DF2": -1.98, "RPBE": -2.1}, {"member": "Sb", "note": "Its own record lists a doubt. Its deep reference's carrier lies at the surface, so the value depends on that depth.", "r²SCAN+rVV10": -1.6, "HSE06-D3(BJ)": -1.44, "rev-vdW-DF2": -1.54, "RPBE": -1.56}, {"member": "Sn", "r²SCAN+rVV10": -0.68, "HSE06-D3(BJ)": -0.6, "rev-vdW-DF2": -0.75, "RPBE": -0.77}, {"member": "Te", "note": "Its own record lists a doubt. The program warned of one of its states in HSE06-D3(BJ).", "r²SCAN+rVV10": -2.49, "HSE06-D3(BJ)": -2.35, "rev-vdW-DF2": -2.23, "RPBE": -2.34}], "agreement": {"margin": 0.03, "all methods but RPBE": {"on_each_member's_sign": {"agree": 14, "disagree": 0}, "on_each_pair's_order": {"agree": 84, "disagree": 4, "too_close_to_tell": 3}}, "all methods": {"on_each_member's_sign": {"agree": 14, "disagree": 0}, "on_each_pair's_order": {"agree": 84, "disagree": 6, "too_close_to_tell": 1}}, "HSE06-D3(BJ) against r²SCAN+rVV10": {"on_each_member's_sign": {"agree": 14, "disagree": 0}, "on_each_pair's_order": {"agree": 87, "disagree": 2, "too_close_to_tell": 2}, "mean_difference": 0.06, "mean_absolute_difference_as_percent_of_the_mean_size": 8.3, "mean_absolute_difference_in_changes_between_members_as_percent_of_their_mean_size": 15.3}, "rev-vdW-DF2 against r²SCAN+rVV10": {"on_each_member's_sign": {"agree": 14, "disagree": 0}, "on_each_pair's_order": {"agree": 86, "disagree": 1, "too_close_to_tell": 4}, "mean_difference": 0.0907, "mean_absolute_difference_as_percent_of_the_mean_size": 8.5, "mean_absolute_difference_in_changes_between_members_as_percent_of_their_mean_size": 14.3}, "RPBE against r²SCAN+rVV10": {"on_each_member's_sign": {"agree": 14, "disagree": 0}, "on_each_pair's_order": {"agree": 86, "disagree": 3, "too_close_to_tell": 2}, "mean_difference": 0.0257, "mean_absolute_difference_as_percent_of_the_mean_size": 5.3, "mean_absolute_difference_in_changes_between_members_as_percent_of_their_mean_size": 11.8}}}]}